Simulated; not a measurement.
{"formula": "Ba2AgIn4Al3", "space_group": "P-4m2", "property": "relaxed structure and formation energy", "method": {"name": "r²SCAN", "program": "dft", "known_error": "On alloys and other crystals with few anions or none in our tests, it missed measured formation enthalpies by 0.05 eV per atom and volumes by 1.5% on average. Its competing phases and elements may have used any of our builds. Put on one zero, their energies agreed within 0.13 meV per atom in nine of ten, but about one magnetic run in fifty ended in another state."}, "notes": ["A learned potential took the relaxation's first steps, and DFT finished it. No distortion of lower symmetry was looked for, except any that an order of spins or orbitals brings, so the crystal may be unstable against one.", "The hull is built from a list of measured and predicted phases of these elements, in the same method. Most of those were relaxed by a learned potential and then loosely by DFT, which in a few left the potential's cell as it was.", "In our tests the cohesive energies of 22 transition metals missed by 0.4 eV per atom on average, and a compound carries its elements' errors in proportion.", "The states at the Fermi level are averaged over about 0.1 eV.", "A label such as In1 counts that element's sites, in the structure's order.", "The formation energy is relative to bcc Ba, fcc Ag, tetragonal In and fcc Al.", "Our list of phases has no other structure of this formula, so none was compared."], "structure": {"cell": {"a": 4.768, "c": 11.727}, "sites": [["Ba", "2g", 0, 0.5, 0.2489], ["Ag", "1a", 0, 0, 0], ["In", "1c", 0.5, 0.5, 0.5], ["In", "1d", 0, 0, 0.5], ["In", "2g", 0, 0.5, 0.8715], ["Al", "1b", 0.5, 0.5, 0], ["Al", "2g", 0, 0.5, 0.6354]], "relaxed_in": "r²SCAN", "before_relaxation": {"source": "a calculated one from the Alexandria database", "space_group": "P-4m2", "cell": {"a": 4.799, "c": 11.78}, "sites": [["Ba", "2g", 0, 0.5, 0.2495], ["Ag", "1a", 0, 0, 0], ["In", "1c", 0.5, 0.5, 0.5], ["In", "1d", 0, 0, 0.5], ["In", "2g", 0, 0.5, 0.8699], ["Al", "1b", 0.5, 0.5, 0], ["Al", "2g", 0, 0.5, 0.6351]]}}, "values": {"formation_energy_eV_per_atom": -0.379, "energy_above_hull_meV_per_atom": 35, "cohesive_energy_eV_per_atom": 3.11, "band_gap_eV": 0.0, "states_at_fermi_level_per_eV_per_atom": 0.33, "unenhanced_sommerfeld_coefficient_mJ_per_K2_per_mol_of_atoms": 0.79, "density_g_per_cm3": 5.75, "volume_Å3_per_atom": 26.66, "magnetic_order": "none", "dimensions_of_bonding": 3, "is_polar": false, "nearest_neighbours_Å": {"In–Al": 2.77, "Ag–In": 2.82, "Ba–Al": 3.63}, "neighbours": {"Ba": "6 Al (4 at 3.63 and 2 at 3.77 Å), 8 In (4 at 3.66 and 4 at 3.79 Å) and 2 Ag at 3.77 Å", "Ag": "4 In at 2.82 Å, 4 Al at 3.37 Å and 4 Ba at 3.77 Å [distorted cuboctahedron]", "In1 and In2": "4 Al at 2.86 Å, 4 In at 3.37 Å and 4 Ba at 3.79 Å [distorted cuboctahedron]", "In3": "3 Al (1 at 2.77 and 2 at 2.82 Å), 2 Ag at 2.82 Å and 4 Ba at 3.66 Å", "Al1": "4 In at 2.82 Å, 4 Ag at 3.37 Å and 4 Ba at 3.77 Å [distorted cuboctahedron]", "Al2": "5 In (1 at 2.77 and 4 at 2.86 Å) and 4 Ba at 3.63 Å"}, "lowest_mixture_of_other_formulas": [{"formula": "BaIn4", "space_group": "I4/mmm", "share_of_atoms": 0.45, "formation_energy_eV_per_atom": -0.513, "structure_is_from": "the Materials Project"}, {"formula": "BaAl4", "space_group": "I4/mmm", "share_of_atoms": 0.25, "formation_energy_eV_per_atom": -0.28, "structure_is_from": "the Materials Project"}, {"formula": "Ba2Ag5Al5", "space_group": "Amm2", "share_of_atoms": 0.24, "formation_energy_eV_per_atom": -0.306, "structure_is_from": "the Materials Project"}, {"formula": "BaIn2", "space_group": "Imma", "share_of_atoms": 0.06, "formation_energy_eV_per_atom": -0.655, "structure_is_from": "the Materials Project"}], "energy_above_that_mixture_meV_per_atom": 35}, "notes_on_the_results": {"notes": ["No moments survive from a start with parallel spins."]}, "run_times": {"relaxation_and_ground_state": ["The learned potential PET-MAD, first guess at the structure, which DFT may not use (10 atoms): 17 s on 4 vCPUs (AMD EPYC).", "r²SCAN single point, 4 runs (10 atoms): from 14 s (128 k-points, light settings) to 42 s (384 k-points) on 4 vCPUs (Intel Xeon), summing to 1.8 min.", "r²SCAN relaxation, 2 runs (10 atoms): 11 s (384 k-points, 4 steps) and 15 s (144 k-points, 5 steps) on 16 vCPUs.", "r²SCAN single point with band energies (10 atoms, 192 k-points, bands at 104 k-points): 8 s on 16 vCPUs (AMD EPYC).", "Together these used 17 vCPU-minutes."]}}